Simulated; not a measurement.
{"formula": "BaIr2Zn", "space_group": "R3m", "property": "magnetic ground state among collinear orders", "method": {"name": "r²SCAN", "program": "dft", "known_error": "On metals with no moment on V to Ni or in an f shell in our tests, it told rightly whether a magnet has a net moment or is an antiferromagnet in 4 of 7, gave moments to 7 of 18 that have no magnetic order, and made weak magnets' moments several times too large. Its competing phases and elements may have used any of our builds. Put on one zero, their energies agreed within 0.13 meV per atom in nine of ten, but about one magnetic run in fifty ended in another state."}, "notes": ["The moments are spins alone, and a site's is that within a sphere whose radius is about 0.4 of its atom's shortest bond.", "A label such as Ir1 counts that element's sites, in the structure's order.", "The values with spin–orbit coupling rest on a further run, with no atom moved and the spins started along c. All the others leave it out.", "The magnetic orders were compared without spin–orbit coupling, which is strong on Ir, and can change which is lowest."], "caution": "Some of these results are doubtful; see the notes after them.", "structure": {"cell": {"a": 4.405, "c": 16.839}, "sites": [["Ba", "3a", 0, 0, 0], ["Ir", "3a", 0, 0, 0.1861], ["Ir", "3a", 0, 0, 0.5129], ["Zn", "3a", 0, 0, 0.8165]], "relaxed_in": "r²SCAN", "starting_structure": "a calculated one from the Alexandria database"}, "values": {"magnetic_order": "ferromagnetic", "kind_of_order_is_decided_in_this_method": false, "net_moment_μB_per_formula_unit": 0.68, "magnetisation_T": 0.083, "site_moments_μB": {"Ir1": 0.36, "Ir2": 0.35}, "spin_polarisation_at_fermi_level_percent": -55, "with_spin_orbit": {"sizes_of_spin_moments_μB": {"Ir": 0.34}, "net_spin_moment_μB_per_formula_unit": 0.65}, "without_it_on_the_same_k_points": {"sizes_of_spin_moments_μB": {"Ir": 0.35}, "net_spin_moment_μB_per_formula_unit": 0.67}, "list_of_orders": [{"order": "parallel spins", "energy_meV_per_magnetic_atom": 0}, {"order": "spins opposed in all of the Ir1–Ir2 pairs at 5.51 Å", "energy_meV_per_magnetic_atom": 0.6}, {"order": "no moments", "energy_meV_per_magnetic_atom": 10.7}]}, "ground_state": {"method": "r²SCAN", "program": "dft", "energy_above_hull_meV_per_atom": 28}, "notes_on_the_results": {"notes": ["By their coarse meshes of k-points, the list's energies can be several meV off.", "The polarisation is averaged over about 0.1 eV, and is negative since it favours the minority spin.", "The magnetic order is undecided, since the lowest states are too close to rank with confidence. One of them has opposed spins and no net moment, and the values are for another. DFT often gives a metal weak moments that the real one lacks, so this one's may not be real.", "This is the lowest state found from ten collinear starts. The list's distances and energies, per Ir, are from rougher runs with fewer k-points, on the structure relaxed from parallel spins. With the two compared states relaxed and with the full k-points, the best other state lies 0.3 meV per Ir higher."]}}